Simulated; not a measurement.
{"formula": "BiGaTeO6", "space_group": "P312", "property": "point defect", "of": {"defect": "Cr on Ga's site"}, "method": {"name": "HSE06 supercell at one k-point, with the atoms held where r²SCAN left them after a search in PBEsol, and corrected for its size", "program": "VASP 6.6.1, with our DFT code for the band gap and the permittivities, and pydefect 0.10.1 for the correction", "known_error": "Twelve levels of V to Ni in five semiconductors, none an oxide or halide, lay 0.2 eV too near the valence band on average and up to 0.75."}, "notes": ["Charges from +3 to −3 were calculated, in a supercell of 72 atoms whose images lie 10.0 Å apart. There, at one mean-value k-point, away from Γ, VASP relaxed 37 defect structures with PBEsol, and then, with r²SCAN, the best at each charge that the defect held. A relaxation stops, often at its first step in the second functional, once it is predicted to gain under 4 meV more in the first or 8 meV in the second, and that gain is counted. One that runs out of steps may have up to 50 meV left. The size correction (after Kumagai and Oba) uses a static permittivity of 22 to 29 by axis.", "Only the nearest neighbours are listed, so longer bonds may be left out.", "The remaining notes are on the crystal's structure and ground state.", "With spin–orbit coupling a gap in r²SCAN is usually too narrow, so it needn't be nearer the real one than the gap without."], "caution": "Some of these results are doubtful; see the notes after them.", "values": {"host_band_gap_eV": 3.58, "stable_charges": null, "transition_levels": [{"charges": "+1/0", "above_valence_band_eV": 0.58, "below_conduction_band_eV": 3.01}, {"charges": "0/-2", "above_valence_band_eV": 3.01, "below_conduction_band_eV": 0.58}, {"charges": "-2/-3", "above_valence_band_eV": null, "below_conduction_band_eV": null}]}, "structure": {"cell": {"a": 5.163, "c": 5.01}, "sites": [["Bi", "1a", 0, 0, 0], ["Ga", "1d", "1/3", "2/3", 0.5], ["Te", "1f", "2/3", "1/3", 0.5], ["O", "6l", 0.3741, 0.0073, 0.2854]], "relaxed_in": "r²SCAN", "starting_structure": "a calculated one from the Open Quantum Materials Database"}, "ground_state": {"method": "r²SCAN", "program": "our DFT code", "energy_above_hull_meV_per_atom": 0, "magnetic_order": "none"}, "notes_on_the_results": {"notes": ["VASP then ran HSE06 on seven of the defect's structures and on the perfect cell, with the atoms held. Those are the states that were stable in r²SCAN or might become so, with any other spin that lay lowest in PBEsol but that neither of the two could hold, and the hybrid hasn't tested any other charge. The valence-band top is the perfect cell's highest level, moved by r²SCAN's step from its k-point to the true top, and the gap of 3.6 eV is HSE06's by our DFT code. These values leave out spin–orbit coupling, which narrows the ground state's gap by 0.53 eV.", "The study in r²SCAN has these doubts. At a charge of −3, but for the move of the conduction-band bottom to HSE06's, electrons are bound hardly more deeply than in the perfect crystal, if at all, and may lie on the host. So that charge isn't counted. Whether a charge more negative than −2 is stable isn't known, since that turns on an energy that this method can't give. The hybrid ran only on its structures, so a level beside a charge of −3 isn't settled here either.", "As the Fermi level rises through the gap, the defect's charge seems to go from +1 to 0, then −2, then −3. (+1/0) lies 0.58 eV above the valence-band top and 3.01 eV below the conduction-band bottom. (0/−2) lies 3.01 eV above the valence-band top and 0.58 eV below the conduction-band bottom. It takes more than one electron at once (negative U), and there the charge −1 lies 0.28 eV higher. (−2/−3) isn't settled, and came out 3.46 eV above the valence-band top and 0.12 eV below the conduction-band bottom.", "Counting from the valence-band top, the study from r²SCAN's energies, in the same gap, has (+2/+1) at 0.28 eV; (+1/0) at 0.97 eV; (0/−2) at 3.04 eV; (−2/−3) at 3.49 eV. Not all of that study's levels are settled.", "At a charge of +1, with two unpaired electrons and 90% of the atoms' spin on one Cr, it has 6 O at 1.84 to 1.98 Å, where Ga had 6 O at 1.98 Å. At a charge of 0, with three unpaired electrons and 97% of the atoms' spin on one Cr, it has 6 O at 1.97 Å, where Ga had 6 O at 1.98 Å. At a charge of −2, with three unpaired electrons and 96% of the atoms' spin on one Cr, it has 6 O at 1.94 to 2.00 Å, where Ga had 6 O at 1.98 Å. At a charge of −3, with four unpaired electrons and 73% of the atoms' spin on one Cr, it has 6 O at 1.94 to 1.99 Å, where Ga had 6 O at 1.98 Å.", "At a charge of −3 at least one starting structure didn't settle, or rearranged the whole cell, and is left out. Where Cr has a partly filled d or f shell, its levels are less sure, since its structures and spins come from semilocal functionals, and a hybrid too can misplace such a shell. That near the conduction-band bottom, and at so high a charge, (−2/−3) may not lie in the gap at all, given the error of the correction for the cell's size.", "In r²SCAN another spin lay about as low at a charge of −3. The hybrid may not have been run with that spin, so such a charge may be more stable than it seems here.", "In the study in r²SCAN, the last electron at a charge of −2 is bound hardly more deeply, if at all, than one that traps itself in the perfect crystal, which gains 0.61 eV with its self-interaction avoided. So it may belong or pass to the host, and that charge may not be stable. In such a compound of Bi, HSE06's gap may be too wide as well as too narrow, and the levels' depths err with it.", "The remaining notes are on the crystal's structure and ground state.", "Without spin–orbit coupling, a wide gap in r²SCAN of an oxide of Bi is typically within about 10% of the measured edge of absorption."]}, "run_times": {"this_property": ["Our DFT code, r²SCAN single point (9 atoms, 96 k-points): 7 s on 4 vCPUs (AMD EPYC).", "Our DFT code, HSE06 single point with band energies (9 atoms, 96 k-points, bands at 3 k-points): 39 s on 16 vCPUs (AMD EPYC).", "Our DFT code, r²SCAN single point with band energies (9 atoms, 6×6×6 k-mesh, bands at 4 k-points): 10 s on 4 vCPUs (AMD EPYC).", "Our DFT code, r²SCAN DFPT Γ-point phonons, permittivity and Born charges with their ground state (9 atoms, 96 k-points, further k-points of its own for the field's response): 17 s on 16 vCPUs (AMD EPYC).", "pydefect, finite-size charge corrections, 47 runs: 2 to 4 s each on 4 vCPUs, summing to 1.9 min.", "Its runs, timed or not, include those on the perfect crystal, and the semilocal search for the defect's structures."]}}